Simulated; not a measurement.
{"formula": "YInO3", "space_group": "P6_3cm", "property": "point defect", "of": {"defect": "F on O's site", "site": ["O", "6c", 0.3059, 0, 0.0991]}, "method": {"name": "HSE06 supercell at one k-point, with the atoms relaxed from where r²SCAN left them after a search in PBEsol, and corrected for its size, with r²SCAN's changes of energy in a larger supercell of 210 atoms", "program": "VASP 6.6.1, with our DFT code for the band gap and the permittivities, and pydefect 0.10.1 for the correction", "known_error": "Twenty donors' levels were 0.13 eV from measured ones on average, but the eight deeper than 0.1 eV were 0.3 off and the worst 1.2; those tests had no larger supercell and no relaxation in the hybrid."}, "notes": ["Only the nearest neighbours are listed, so longer bonds may be left out. An element's sites are numbered in the order in which the structure lists them.", "The remaining notes are on the crystal's structure and ground state.", "The gap in r²SCAN is typically 20 to 30% too narrow, by our tests."], "caution": "Some of these results are doubtful; see the notes after them.", "values": {"host_band_gap_eV": 3.59, "stable_charges": [1, 0], "transition_levels": [{"charges": "+1/0", "above_valence_band_eV": 3.56, "below_conduction_band_eV": 0.03, "kind": "shallow donor"}]}, "structure": {"cell": {"a": 6.288, "c": 12.27}, "sites": [["Y", "2a", 0, 0, 0], ["Y", "4b", "1/3", "2/3", 0.0356], ["In", "6c", 0.3334, 0, 0.2702], ["O", "2a", 0, 0, 0.3022], ["O", "4b", "1/3", "2/3", 0.2422], ["O", "6c", 0.3059, 0, 0.0991], ["O", "6c", 0.3622, 0, 0.4397]], "relaxed_in": "r²SCAN", "starting_structure": "a measured one from the Crystallography Open Database"}, "ground_state": {"method": "r²SCAN", "program": "our DFT code", "energy_above_hull_meV_per_atom": 4, "magnetic_order": "none"}, "notes_on_the_results": {"notes": ["Charges from +1 to −1 were calculated, in a supercell of 90 atoms whose images lie 10.9 Å apart. There, at one mean-value k-point, away from Γ, VASP relaxed 36 defect structures with PBEsol, and then, with r²SCAN, the best at each charge that the defect held. A relaxation stops, often at its first step in the second functional, once it is predicted to gain under 4 meV more in the first or 8 meV in the second, and that gain is counted. One that runs out of steps may have up to 50 meV left. The size correction (after Kumagai and Oba) uses a static permittivity of 12.5 to 12.7 by axis. Each of three sites of O had its own search through the charges. The numbers here are for the site O3, on which the defect costs least in r²SCAN, to within 0.05 eV, at a charge of +1. Of the four sites that O has, only three were calculated.", "VASP then relaxed the perfect cell and two of the defect's structures in HSE06, on the same lattice. The perfect cell's atoms moved by up to 0.01 Å, which gained 0.01 eV, and the defect's structures were given the same moves beforehand. The valence-band top is the perfect cell's highest level, moved by r²SCAN's step from its k-point to the true top. The gap of 3.59 eV is HSE06's by our DFT code on r²SCAN's structure, plus the 0.02 eV by which relaxing widened it at the cell's k-point.", "With r²SCAN, VASP also relaxed the states that are stable or nearly so in a larger supercell, of 210 atoms whose images lie 13.8 Å apart, and corrected them likewise. That changed their energies by −0.03 eV at +1. HSE06 wasn't run in that cell, and its energies at those charges are given the same changes.", "As the Fermi level rises through the gap, the defect's charge goes from +1 to 0. (+1/0) is shallow: no deeper state of its electron was found, and a hydrogen-like model with a calculated band mass of 0.4 free-electron masses binds it by roughly 0.034 eV. No negative state was found to be stable in the gap.", "Counting from the valence-band top, the study from r²SCAN's energies, in HSE06's gap of 3.57 eV on r²SCAN's structure, has (+1/0) shallow, about 0.034 eV from the conduction-band bottom by a hydrogen-like model.", "At a charge of +1, it has 1 In at 2.26 Å, 3 Y at 2.37 to 2.46 Å and 2 O at 2.73 Å, where O had 1 In at 2.10 Å, 3 Y at 2.28 to 2.32 Å and 2 O at 2.81 Å.", "In HSE06 some of the charge is in a band at a charge of 0, so that state is left out.", "The defect's own relaxation in HSE06 gained 0.01 eV at +1.", "At a charge of −1 the extra electrons spread widely from each of the search's usual starting structures that settled in PBEsol, whose conduction band lies too low. So four distorted starting structures were relaxed again at a k-point where that band lies 0.72 eV higher. None gave a settled structure with those electrons localised in the gap. A DX centre isn't ruled out.", "The levels on the other sites are only for information, and are from r²SCAN's energies in the first supercell, counted from HSE06's valence-band top. On O4 it costs 0.05 eV more in mid-gap, and has (+1/0) shallow, about 0.034 eV from the conduction-band bottom by a hydrogen-like model. On O2 it costs 0.74 eV more in mid-gap, and has (+1/−1) at 3.53 eV.", "These further numbers aren't settled. A state at a charge of 0 isn't counted, since some of the charge is in a band. If it is counted, then by HSE06's own states, at +1 and 0, (+1/0) lies 0.15 eV inside the conduction band. The energy of so spread an electron depends on the cell. At its one k-point, the perfect crystal's lowest empty level lies 0.45 eV above the conduction-band bottom, and the electron gains up to 0.10 eV by exchange with itself.", "A shallow level's depth isn't the hybrid's own, since the model takes its mass and permittivity from the study in r²SCAN. HSE06 often makes so wide a gap too narrow, by a few tenths of an eV or, in the widest, by over 2 eV, so levels may lie further from one edge or both than is given, and one just inside the true gap may be missed.", "The remaining notes are on the crystal's structure and ground state.", "Learned potentials relaxed some other structures of this formula and put them higher, and DFT didn't calculate them, so one may still be lower."]}, "run_times": {"this_property": ["Our DFT code, r²SCAN single point (30 atoms, 32 k-points): 22 s on 4 vCPUs (Intel Xeon 6975P-C).", "Our DFT code, HSE06 single point with band energies (30 atoms, 32 k-points, bands at 3 k-points): 97 s on 16 vCPUs (AMD EPYC).", "Our DFT code, r²SCAN single point with band energies (30 atoms, 75 k-points, bands at 4 k-points): 42 s on 4 vCPUs (Intel Xeon Platinum 8488C).", "Our DFT code, r²SCAN DFPT Γ-point phonons, permittivity and Born charges with their ground state (30 atoms, 75 k-points, further k-points of its own for the field's response): 14 min on 4 vCPUs (Intel Xeon Platinum 8375C).", "pydefect, finite-size charge corrections, 40 runs: 2 to 4 s each on 4 vCPUs, summing to 90 s.", "Its runs, timed or not, include those on the perfect crystal, and the semilocal search for the defect's structures."]}}